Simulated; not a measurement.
{"formula": "Y2Ir2Zn3", "space_group": "C2/m", "property": "orbital make-up of the electronic states", "method": {"name": "r²SCAN, with Löwdin's projections of the states", "program": "our DFT code", "known_error": "In our tests on 61 crystals, our DFT code and VASP agreed within 0.05 eV on a centre and 1 point on a share nine times in ten, but another choice of orbitals often changes a share by 10 to 60% of itself, and typically moves a centre by 0.1 eV, or by 0.3 for an early metal's d and 0.7 for a metal's p."}, "notes": ["Our DFT code projects the states on free atoms' orbitals, made orthogonal by Löwdin's method, and our own script averages over energy, so counts and shares are approximate.", "A shell's centre is the mean energy of the middle 80% of its filled states, over all its element's atoms, and its marks are the means around their 10% and 90% points. Its count includes its share of the bonds, so a formally empty shell has one too.", "In our tests against measurement (in arXiv:1505.05245 and arXiv:2007.11150), r²SCAN put the d states of Zn and Cd 1.6 to 3.2 eV too high.", "Energies are from the Fermi level, and states are counted down to −12 eV, or −17 for Y 4d and Zn 3d. A shell may have gaps between its marks, so its centre is a mean and needn't be a level. Weight in a distant band can pull a mark far out, and the centre too.", "Densities of states are of both spins, and are converged to about 5%, except beside narrow peaks and in dips. Those at the Fermi level are averaged over about 0.1 eV, so beside a steep edge they take in its tail.", "The rest of the states lies in shells that aren't named, such as most elements' outer s, or in no orbital, as between the atoms. Most metals' empty p shells aren't projected on, so their neighbours' counts and shares take in part of that weight.", "The d shell of Y is wide enough to take in part of the neighbours' states, so its weight in the filled states and at the Fermi level can be too high.", "These states are calculated without spin–orbit coupling, which would split Ir 5d."], "values": {"filled_shells": {"Y 4d": {"electrons_per_atom": 2.3, "centre_eV": -2.55, "lower_mark_eV": -5.7, "upper_mark_eV": -0.3}, "Ir 5d": {"electrons_per_atom": 8.4, "centre_eV": -2.51, "lower_mark_eV": -4.4, "upper_mark_eV": -1.2}, "Zn 3d": {"electrons_per_atom": 9.9, "centre_eV": -7.26, "lower_mark_eV": -7.6, "upper_mark_eV": -6.9}}, "states_at_the_fermi_level_per_eV_per_atom": 0.46, "mean_states_per_eV_per_atom_in_ranges_from_the_fermi_level": {"−1.5 to 0 eV": 0.53, "−0.3 to 0 eV": 0.54, "0 to 0.3 eV": 0.47, "0 to 1.5 eV": 0.49}, "shares_at_the_fermi_level_percent": {"Y 4d": 38, "Ir 5d": 23, "Zn 3d": 1, "the rest": 37}, "states_at_the_fermi_level_per_eV_per_atom_of_its_element": {"Y 4d": 0.62, "Ir 5d": 0.37, "Zn 3d": 0.012}}, "structure": {"cell": {"a": 9.741, "b": 4.124, "c": 6.969, "beta": 112.33}, "sites": [["Y", "4i", 0.352, 0, 0.2269], ["Ir", "4i", 0.3632, 0, 0.8035], ["Zn", "2a", 0, 0, 0], ["Zn", "4i", 0.1387, 0, 0.4429]], "relaxed_in": "r²SCAN", "starting_structure": "a calculated one from the Alexandria database"}, "ground_state": {"method": "r²SCAN", "program": "our DFT code", "energy_above_hull_meV_per_atom": 25, "magnetic_order": "none"}, "notes_on_the_results": {"notes": ["Within 1.5 eV of the Fermi level the density of states, per eV and atom and averaged over about 0.1 eV, is highest (0.64) at the lower end of that range. Within 1.5 eV of the Fermi level it is lowest (0.38) at +0.45 eV."]}, "run_times": {"this_property": ["Our DFT code, r²SCAN single point with density of states (7 atoms, 600 k-points, 3,240-point k-mesh for the density of states): 26 s on 16 vCPUs (AMD EPYC)."]}}